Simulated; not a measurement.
{"formula": "Ba4Mg3Zn", "space_group": "P4/mmm", "property": "Bader charges", "method": {"name": "r²SCAN, with Bader's analysis of the density", "program": "our DFT code", "known_error": "In our tests on over 100 crystals, our DFT code's and VASP's mean charges of an element differed by 0.01 e in the median, and by about 0.3 e at most, in perchlorates, where our DFT code's match a calculation with all the electrons."}, "notes": ["Sites are numbered by element in the order of the structure's list, and are given only where an element's atoms differ by 0.05 e or more.", "A Bader charge is not an oxidation state: in a salt it's usually smaller, and in an alloy it also counts how the atoms share the space.", "Our own script averages the atoms' charges, and gives any maximum of the density on a bond between two like atoms of a non-metal or metalloid to those atoms.", "Electrons between the atoms, as in an electride, count as an atom's unless the density has a maximum there."], "values": {"mean_charges_e": {"Ba": 0.93, "Mg": -0.85, "Zn": -1.17}, "charges_of_unlike_sites_e": {"Ba1": 0.89, "Ba2": 0.98}, "mean_basin_volumes_Å3": {"Ba": 35.3, "Mg": 45.7, "Zn": 40.2}}, "structure": {"cell": {"a": 4.254, "c": 17.586}, "sites": [["Ba", "2g", 0, 0, 0.1284], ["Ba", "2g", 0, 0, 0.3895], ["Mg", "1c", 0.5, 0.5, 0], ["Mg", "2h", 0.5, 0.5, 0.257], ["Zn", "1d", 0.5, 0.5, 0.5]], "relaxed_in": "r²SCAN", "starting_structure": "a calculated one from the Alexandria database"}, "ground_state": {"method": "r²SCAN", "program": "our DFT code", "energy_above_hull_meV_per_atom": 36, "magnetic_order": "none"}, "run_times": {"this_property": ["Our DFT code, r²SCAN single point with Bader charges (8 atoms, 256 k-points): 17 s on 4 vCPUs (AMD EPYC)."]}}